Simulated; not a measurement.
{"formula": "BaAu4Si2", "space_group": "Cmmm", "property": "plasma frequency and Fermi velocity", "method": {"name": "r²SCAN", "program": "The DFT code and BoltzTraP2 26.3.1", "known_error": "In our tests on 28 metals, its plasma frequencies missed the measured ones by 13% in the median and were mostly too high, most of all in the magnets Fe and FeSn, at 1.7 and 2.6 times the measured."}, "notes": ["BoltzTraP2 interpolated the bands from 602 irreducible k-points. The sums over the Fermi surface are at 300 K, without spin–orbit coupling. The plasma frequency is Drude's, unscreened. All electrons are taken to have one mean free path λ, which isn't calculated. Correlations that make electrons heavier are left out."], "values": {"plasma_frequency_eV": 5.21, "rms_fermi_velocity_1e5_m_per_s": 7.34, "resistivity_times_mean_free_path_1e-16_ohm_m2": 14.6, "lowest_plasma_frequency_eV": 5.03, "highest_plasma_frequency_eV": 5.33, "resistivity_times_mean_free_path_along_best_axis_1e-16_ohm_m2": 14.1, "resistivity_times_mean_free_path_along_worst_axis_1e-16_ohm_m2": 15.5}, "structure": {"cell": {"a": 4.567, "b": 13.489, "c": 4.637}, "sites": [["Ba", "2a", 0, 0, 0], ["Au", "4i", 0, 0.3232, 0], ["Au", "4j", 0, 0.1804, 0.5], ["Si", "4j", 0, 0.4007, 0.5]], "relaxed_in": "r²SCAN", "starting_structure": "a calculated one from the Alexandria database"}, "ground_state": {"method": "r²SCAN", "program": "dft", "energy_above_hull_meV_per_atom": 83, "magnetic_order": "none"}, "notes_on_the_results": {"notes": ["The plasma frequency is 5.33 eV along b, 5.26 along a and 5.03 along c, with a root mean square of 5.21. On their own k-mesh, these sums have 0.39 states per eV and atom at the Fermi level.", "The resistivity times λ is 14.1 × 10⁻¹⁶ Ω m² along b, 14.2 along a and 15.5 along c, with a harmonic mean of 14.6."]}, "run_times": {"this_property": ["r²SCAN single point with band energies (7 atoms, 288 k-points, bands at 100 k-points): 17 s on 4 vCPUs (AMD EPYC).", "r²SCAN single point with band energies, 4 runs (7 atoms, 288 k-points): from 10 s (bands at 261 k-points) to 14 s (bands at 320 k-points) on 16 vCPUs, summing to 47 s.", "BoltzTraP2, band interpolation and Boltzmann transport, 3 runs (7 atoms, 4 bands): from 9 s (261 irreducible k-points) to 13 s (602 irreducible k-points) on 4 vCPUs (AMD EPYC), summing to 32 s.", "Together these used 16 vCPU-minutes."]}}